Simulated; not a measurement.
{"formula": "La2MoO5", "space_group": "P4/m", "property": "band gap", "method": {"name": "HSE06, without phonons or spin–orbit coupling", "program": "dft", "known_error": "In our one test on a magnet of a 4d or 5d metal HSE06's gap was about 2 eV wider than the measured one, and in 44 magnetic insulators of 3d metals it missed by 0.7 eV on average."}, "notes": ["Those differ slightly, which adds to the error of any difference between the runs, and can by itself fail a check.", "Whether the gap is direct is judged in the zone of the magnetic cell, which is twice as large as the crystal's primitive cell and folds its bands.", "An atomic sphere holds only a third to three quarters of a 4d or 5d ion's spin.", "The remaining notes are on the crystal's structure and ground state.", "The gap in r²SCAN+U may be too narrow, but a U on Mo or W can also open a gap in a crystal that is really a metal.", "r²SCAN+U can choose the wrong magnetic order, or give one to a crystal that really has none."], "caution": "Some of these results are doubtful; see the notes after them.", "values": {"band_gap_eV": 1.37, "gap_type": "direct", "least_direct_gap_eV": 1.37, "sizes_of_the_largest_moments_within_atomic_spheres_μB": {"Mo": 0.45}}, "structure": {"cell": {"a": 12.619, "c": 6.167}, "sites": [["La", "4j", 0.0925, 0.268, 0], ["La", "4j", 0.2255, 0.6159, 0], ["La", "4k", 0.1091, 0.7947, 0.5], ["La", "4k", 0.297, 0.3913, 0.5], ["Mo", "2g", 0, 0, 0.1844], ["Mo", "2h", 0.5, 0.5, 0.1939], ["Mo", "4i", 0, 0.5, 0.2646], ["O", "4j", 0.1003, 0.4634, 0], ["O", "4k", 0.1043, 0.4627, 0.5], ["O", "8l", 0.0432, 0.145, 0.2725], ["O", "8l", 0.0514, 0.6385, 0.2388], ["O", "8l", 0.2429, 0.2568, 0.2475], ["O", "8l", 0.3504, 0.5436, 0.2626]], "relaxed_in": "r²SCAN+U (U = 2.7 eV on Mo)", "starting_structure": "a calculated one from the Open Quantum Materials Database"}, "ground_state": {"method": "r²SCAN+U", "program": "dft", "energy_above_hull_meV_per_atom": 49, "band_gap_eV": 1.03, "magnetic_order": "antiferromagnetic"}, "notes_on_the_results": {"notes": ["The moments change markedly in HSE06: one on Mo is 0.00 μB, against 0.83 μB in r²SCAN+U.", "HSE06 can hold up moments and open a false gap in a compound of a 4d or 5d metal that is really a metal, as many ruthenates and molybdates are.", "The remaining notes are on the crystal's structure and ground state.", "A U works against bonds between atoms of Mo or W, and favours moments in their place: in our tests with r²SCAN, it removed the pairs of MoO₂'s measured structure, and took the real La₂Mo₂O₇ from 9 to 67 meV per atom above the hull. This crystal has such bonds, so its energy above the hull is probably too high. Here such atoms have moments and lie near enough to bond, so those moments, the structure and any gap may be false."]}, "run_times": {"this_property": ["HSE06 single point (128 atoms, 2 k-points, spin-polarised): 4.9 min on 32 vCPUs (AMD EPYC).", "PBEsol+U single point, 2 runs (128 atoms, 2 k-points, spin-polarised): 50 to 82 s each on 16 vCPUs (AMD EPYC).", "PBEsol+U search for the lowest filling of the orbitals (128 atoms, 2 k-points, spin-polarised, light settings): 5.7 min on 16 vCPUs (AMD EPYC).", "HSE06 single point (128 atoms, 2 k-points, spin-polarised): 2.4 h on 32 vCPUs (AMD EPYC).", "Together these used 83 vCPU-hours."]}}